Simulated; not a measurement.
{"formula": "CaAu2SnSe4", "space_group": "I222", "property": "lattice thermal conductivity", "of": {"temperature_K": 300}, "method": {"name": "harmonic phonons by finite displacements in r²SCAN+rVV10", "program": "Our DFT code for the forces and phonopy 4.13 for the interpolation, with our own scripts for the force constants and sums", "known_error": "In our tests of r²SCAN, 11 of 136 crystals with a measured structure had an imaginary mode, and in 7 crystals whose lowest mode was at 20i to 73i cm⁻¹, VASP's lay within 9 cm⁻¹ of it."}, "notes": ["Wavevectors q are in the reciprocal axes of the conventional cell.", "The values leave out spin–orbit coupling.", "The remaining notes are on the crystal's structure and ground state.", "The gap in r²SCAN+rVV10 is typically 20 to 30% too narrow, by our tests."], "caution": "Some of these results are doubtful; see the notes after them.", "structure": {"cell": {"a": 6.697, "b": 7.294, "c": 8.876}, "sites": [["Ca", "2a", 0, 0, 0], ["Au", "4h", 0.5, 0.2853, 0], ["Sn", "2d", 0, 0.5, 0], ["Se", "8k", 0.2111, 0.288, 0.8337]], "relaxed_in": "r²SCAN+rVV10", "starting_structure": "a calculated one from the Alexandria database"}, "values": {"conductivity_W_per_m_K": null}, "ground_state": {"method": "r²SCAN+rVV10", "program": "our DFT code", "energy_above_hull_meV_per_atom": 93, "magnetic_order": "none"}, "notes_on_the_results": {"notes": ["No conductivity was calculated, since the Boltzmann equation needs every phonon to be real.", "There are imaginary modes at 4 of the 5 wavevectors that were calculated. The lowest calculated mode is 55i cm⁻¹ at the zone-boundary point q = (0, 0, 1). It has 55% of its kinetic energy on Se and 43% on Ca. Ca moves furthest. So the crystal would distort at 0 K, unless zero-point motion prevents it. Heat can make such a structure stable, which harmonic phonons can't show."]}, "run_times": {"this_property": ["Our DFT code, r²SCAN+rVV10 single point (8 atoms, 128 k-points): 35 s on 4 vCPUs (Intel Xeon).", "Our DFT code, r²SCAN+rVV10 single point, 57 runs: from 7 s (8 atoms, 128 k-points) to 31 s (16 atoms, 64 k-points) on 16 vCPUs, summing to 18 min.", "Our DFT code, r²SCAN DFPT permittivity and Born charges with their ground state (8 atoms, 5×5×5 k-mesh, further k-points of its own for the field's response): 27 s on 16 vCPUs (Intel Xeon).", "phonopy, phonon spectrum and thermal properties from given force constants (8 atoms): 4 s on 4 vCPUs (Intel Xeon).", "phonopy, phonon density of states from given force constants (8 atoms): 3 s on 4 vCPUs (Intel Xeon).", "Together these used 5.1 vCPU-hours."]}}